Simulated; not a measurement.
{"material": "amorphous SiO₂/largely crystalline HfO₂ with an oxide layer of 75% C and 25% Al", "family": "dipole layers between amorphous silica and largely crystalline hafnia", "design": {"dopant": "C", "codopant": "Al", "share": 25}, "added_cations_1e14_per_cm2": {"Al": 1.81, "C": 5.44}, "method": "Learned potentials made this structure. NEP89 quenched the two films, and PET-MAD relaxed them, and then, with every mass set to 25 u, melted the middle of the stack at 5000 K, held it at 3200 K for 4.5 ps, cooled it to 1400 K in 9 ps and then to 100 K, and relaxed it. r²SCAN at 500 eV (PAW, Γ point, dipole correction) then relaxed it for up to 12 steps, towards 0.12 eV/Å. Atoms tagged 0 stayed where the potentials put them, and those tagged 2 moved as one body. The undoped stacks' and crystalline oxides' values were calculated beforehand in the DFT code, with the same PAW files. A threshold shift is the vacuum step of a blank, which is the same stack with a layer of HfO₂, less this stack's. In trials with C alone, no chain of bonds joined the silica to the hafnia in 12 of 16 cells. The shift of such a cell is that of two separate faces with the oxide between them, and not of a bonded gate stack. About half of the carbon was free CO₂.", "check_against_measurements": "This method missed its check: for six elements, differences between mean shifts were 0.32 V off, where 0.25 was allowed and predicting no change gives 0.44. That supports a large change's direction, and not its size. The other quantities are unchecked. Measured with Al alone, in other stacks: +40 mV for each 10¹⁴/cm² (Suarez-Segovia et al., IEEE Electron Device Letters), and +0.12 V for 0.56 nm of its oxide (Zheng et al., IEEE Transactions on Electron Devices, 2022). No measured shift was compared for C.", "limits": "There is no silicon channel, gate metal or fixed charge, and the layer was put at the interface by hand. The potentials have no explicit long-range electrostatics. PET-MAD's energies favour large dipoles more than r²SCAN's do, so it probably exaggerates differences between layers. The slab's free faces can set its gap. The melt's height is fixed by an assumed volume for each oxide, which the added thickness mostly repeats.", "note": "This is one small glass. Its step scatters from glass to glass by 0.6 to 1.2 V, depending on the layer, so only the mean of many is a prediction. A state's shares are as the DFT code divides it among the atoms, and another division would give other shares.", "zero_of_the_shifts": "The blank only adds HfO₂ to HfO₂, which should shift nothing, yet its vacuum step lies 0.26 ± 0.05 V from that of the stack with no layer, for an unknown cause. So the zero of these shifts is unsure by about that much, and those from the blank were mostly more negative than the measured ones.", "threshold_shift_of_all_cells_V": {"mean": -0.354, "standard_error": 0.119, "cells": 121, "mean_from_the_stack_with_no_layer": -0.088}, "r2SCAN": {"vacuum_step_hafnia_less_silica_eV": -0.245, "slab_gap_eV": 3.822, "highest_filled_state_shares": {"O": 0.94, "Si": 0.0, "Hf": 0.03, "Al": 0.0, "C": 0.03}, "lowest_empty_state_shares": {"O": 0.66, "Si": 0.33, "Hf": 0.0, "Al": 0.0, "C": 0.01}, "threshold_shift_V": -1.758, "largest_force_left_eV_per_angstrom": 0.253, "dopants": {"Al": {"effective_coordination_number": 4.36, "oxygen_bond_angstrom": 1.805, "share_of_its_oxygens_on_Si": 0.33, "share_of_its_oxygens_on_Hf": 0.56}, "C": {"effective_coordination_number": 2.24, "oxygen_bond_angstrom": 1.198, "share_of_its_oxygens_on_Si": 0.0, "share_of_its_oxygens_on_Hf": 0.36}}, "Si_O_Si_bridges": 46, "oxygens_on_one_Si": 3, "O_O_bonds": 0}, "structure_from_the_learned_potentials": {"cell_angstrom": [10.5, 10.5, 31.0], "elements": "O O Si O Si Si Si O O O O Si O O O O O O O Si O Si O Si O Si Si O O Si O Si O O O O O Si O O Si O Si Si O O Si O O O O Si Si O O O Si O Si O O O O O O O O Si O Si Si O Hf O O Hf O Hf O O Hf O Hf O O O O O Hf Hf O O Hf O O O O Hf O O Hf O O O O O O O Hf Hf O O O O Hf O Hf O Hf Hf O O Hf Hf Hf O O Hf O O Hf O Hf O O O O Hf O Hf O O O O O O Al O C C O O Al C O O O O O C C O O O C O O", "tags": "01110001101101101001010101101101101111000100010111111011000110001001110122111111122221211221121121211211112212212122222112221121222221112211212111111111111111111111111", "positions_angstrom": [[1.367, 3.552, 9.449], [1.444, 5.472, 11.472], [6.754, 5.051, 9.939], [5.118, 3.801, 13.013], [2.68, 0.043, 7.654], [1.785, 3.06, 7.953], [7.221, 2.867, 6.338], [3.726, 9.678, 13.321], [1.381, 0.505, 11.404], [1.906, 1.447, 7.886], [7.586, 8.141, 11.577], [3.998, 8.226, 12.67], [5.672, 4.278, 9.041], [1.603, 9.432, 17.709], [5.49, 7.711, 13.001], [3.459, 10.0, 9.0], [0.07, 3.588, 14.958], [0.466, 3.497, 7.028], [2.461, 7.602, 8.98], [1.257, 1.572, 12.587], [6.526, 1.433, 5.937], [0.494, 8.187, 13.896], [8.234, 2.994, 7.69], [7.735, 9.699, 11.035], [9.153, 5.465, 6.96], [6.604, 6.935, 12.122], [6.951, 1.122, 13.416], [6.089, 9.77, 7.171], [6.9, 0.247, 12.014], [3.868, 0.555, 14.13], [8.081, 5.749, 9.278], [0.346, 9.736, 11.245], [0.84, 3.002, 11.997], [5.876, 3.805, 6.551], [0.194, 0.987, 13.612], [0.832, 8.659, 12.347], [5.992, 6.226, 10.784], [1.675, 3.95, 10.95], [10.291, 7.312, 8.273], [7.688, 7.738, 7.748], [4.943, 3.433, 7.861], [8.126, 0.596, 14.414], [8.811, 6.591, 8.081], [9.366, 3.856, 6.808], [3.839, 0.305, 6.506], [3.811, 8.451, 11.105], [5.399, 0.698, 6.903], [3.243, 3.579, 11.244], [7.102, 5.605, 12.987], [9.275, 10.149, 11.326], [1.47, 8.645, 15.08], [1.87, 5.91, 13.004], [6.713, 4.044, 12.604], [5.242, 8.067, 8.961], [7.14, 3.923, 11.047], [2.591, 4.543, 13.623], [3.756, 8.474, 9.532], [8.5, 3.417, 5.418], [6.584, 8.789, 8.338], [5.416, 1.044, 14.067], [0.589, 6.539, 13.782], [1.533, 9.385, 7.357], [3.312, 3.668, 7.651], [7.314, 9.8, 9.387], [3.013, 7.038, 13.103], [0.505, 9.265, 9.75], [5.182, 1.82, 8.093], [9.661, 0.093, 14.588], [7.345, 2.704, 13.262], [3.57, 3.518, 12.827], [1.046, 8.33, 8.536], [9.601, 9.013, 14.144], [8.495, 9.668, 24.047], [4.997, 0.604, 25.575], [3.677, 2.705, 17.089], [1.619, 10.32, 19.744], [1.428, 9.443, 21.771], [5.331, 5.649, 20.439], [8.556, 9.02, 21.893], [4.921, 9.53, 21.943], [9.911, 2.631, 21.417], [10.242, 5.536, 23.766], [1.49, 4.417, 24.051], [3.245, 0.28, 23.763], [3.243, 5.528, 23.757], [10.434, 0.28, 15.979], [10.245, 0.286, 23.755], [6.546, 4.211, 19.835], [1.459, 5.449, 20.294], [6.744, 7.004, 25.148], [1.492, 0.602, 25.576], [7.194, 6.613, 20.443], [4.785, 0.073, 20.127], [1.49, 3.044, 25.526], [4.91, 4.22, 21.869], [3.3, 9.097, 19.849], [4.989, 3.046, 25.53], [8.526, 4.958, 19.809], [3.242, 3.002, 23.569], [2.926, 1.02, 20.833], [6.98, 2.789, 21.385], [8.491, 5.856, 25.582], [1.405, 6.324, 18.435], [1.535, 3.952, 21.934], [2.621, 3.648, 19.686], [0.022, 8.954, 19.642], [10.243, 8.259, 23.569], [6.743, 8.257, 23.565], [6.727, 8.357, 21.381], [10.244, 7.006, 25.154], [4.994, 5.855, 25.571], [0.064, 4.03, 19.683], [10.245, 3.01, 23.568], [8.543, 4.308, 21.93], [3.244, 7.001, 25.144], [3.244, 8.254, 23.56], [10.245, 1.752, 25.149], [6.745, 0.285, 23.758], [6.744, 1.75, 25.153], [3.331, 2.865, 21.424], [8.426, 1.53, 22.022], [8.495, 0.603, 25.575], [1.494, 9.668, 24.047], [3.244, 1.751, 25.154], [10.321, 8.077, 21.488], [5.121, 7.062, 21.838], [8.493, 8.298, 25.521], [3.282, 7.91, 21.5], [4.993, 8.296, 25.519], [8.496, 3.044, 25.523], [4.993, 4.413, 24.05], [6.744, 5.532, 23.759], [8.494, 4.42, 24.053], [2.169, 1.446, 18.183], [5.353, 6.51, 18.258], [3.399, 6.219, 20.229], [1.496, 8.296, 25.52], [4.995, 9.667, 24.047], [0.475, 1.505, 20.051], [0.393, 7.85, 18.006], [1.496, 5.855, 25.577], [8.477, 2.861, 19.962], [6.739, 3.006, 23.572], [9.962, 6.404, 20.412], [8.593, 5.516, 17.896], [6.371, 9.466, 19.791], [1.592, 10.099, 16.078], [5.268, 5.027, 15.844], [4.805, 7.165, 17.46], [0.267, 3.426, 16.073], [8.394, 5.703, 15.68], [0.468, 3.286, 17.214], [1.195, 2.789, 18.986], [7.09, 0.099, 17.274], [2.958, 1.872, 13.218], [6.604, 3.205, 16.357], [7.65, 0.925, 17.858], [1.53, 6.88, 21.775], [2.987, 0.483, 15.44], [3.47, 1.752, 17.798], [5.938, 4.118, 16.116], [4.337, 0.919, 18.282], [4.273, 7.816, 16.682], [5.283, 1.804, 21.024], [8.742, 6.144, 16.743], [9.35, 7.343, 16.874], [6.533, 9.769, 16.683]]}, "structure_after_r2SCAN": {"cell_angstrom": [10.5, 10.5, 31.0], "elements": "O O Si O Si Si Si O O O O Si O O O O O O O Si O Si O Si O Si Si O O Si O Si O O O O O Si O O Si O Si Si O O Si O O O O Si Si O O O Si O Si O O O O O O O O Si O Si Si O Hf O O Hf O Hf O O Hf O Hf O O O O O Hf Hf O O Hf O O O O Hf O O Hf O O O O O O O Hf Hf O O O O Hf O Hf O Hf Hf O O Hf Hf Hf O O Hf O O Hf O Hf O O O O Hf O Hf O O O O O O Al O C C O O Al C O O O O O C C O O O C O O", "tags": "01110001101101101001010101101101101111000100010111111011000110001001110122111111122221211221121121211211112212212122222112221121222221112211212111111111111111111111111", "positions_angstrom": [[1.367, 3.552, 9.449], [1.425, 5.472, 11.478], [6.753, 5.051, 9.948], [5.114, 3.81, 13.002], [2.68, 0.043, 7.654], [1.785, 3.06, 7.953], [7.221, 2.867, 6.338], [3.747, 9.694, 13.322], [1.39, 0.495, 11.408], [1.906, 1.447, 7.886], [7.583, 8.141, 11.563], [4.004, 8.242, 12.671], [5.672, 4.278, 9.041], [1.686, 9.609, 17.771], [5.493, 7.717, 12.994], [3.459, 10.0, 9.0], [-0.17, 3.554, 15.092], [0.466, 3.497, 7.028], [2.461, 7.602, 8.98], [1.264, 1.569, 12.586], [6.526, 1.433, 5.937], [0.513, 8.218, 13.899], [8.234, 2.994, 7.69], [7.736, 9.704, 11.041], [9.153, 5.465, 6.96], [6.609, 6.937, 12.13], [6.968, 1.122, 13.43], [6.089, 9.77, 7.171], [6.91, 0.249, 12.022], [3.89, 0.56, 14.149], [8.081, 5.749, 9.278], [0.343, 9.736, 11.247], [0.838, 2.992, 11.985], [5.876, 3.805, 6.551], [0.178, 1.01, 13.59], [0.814, 8.638, 12.322], [5.992, 6.224, 10.79], [1.672, 3.952, 10.958], [10.291, 7.312, 8.273], [7.688, 7.738, 7.748], [4.943, 3.433, 7.861], [8.139, 0.6, 14.425], [8.811, 6.591, 8.081], [9.366, 3.856, 6.808], [3.839, 0.305, 6.506], [3.826, 8.484, 11.101], [5.399, 0.698, 6.903], [3.238, 3.584, 11.252], [7.113, 5.602, 12.981], [9.274, 10.152, 11.308], [1.546, 8.736, 14.992], [1.867, 5.923, 13.01], [6.71, 4.042, 12.607], [5.242, 8.067, 8.961], [7.141, 3.921, 11.046], [2.582, 4.55, 13.62], [3.756, 8.474, 9.532], [8.5, 3.417, 5.418], [6.584, 8.789, 8.338], [5.435, 1.048, 14.071], [0.607, 6.564, 13.803], [1.533, 9.385, 7.357], [3.312, 3.668, 7.651], [7.314, 9.8, 9.387], [3.02, 7.04, 13.055], [0.505, 9.265, 9.75], [5.182, 1.82, 8.093], [9.686, 0.112, 14.604], [7.347, 2.705, 13.258], [3.565, 3.52, 12.838], [1.046, 8.33, 8.536], [9.621, 9.04, 14.142], [8.81, 10.079, 24.069], [5.312, 1.015, 25.596], [3.888, 2.877, 16.921], [1.893, 10.691, 19.723], [1.76, 9.816, 21.826], [5.637, 6.05, 20.453], [8.85, 9.41, 21.929], [5.221, 9.931, 21.952], [10.22, 3.049, 21.447], [10.557, 5.947, 23.788], [1.805, 4.828, 24.073], [3.56, 0.691, 23.784], [3.558, 5.938, 23.778], [10.489, 0.317, 15.968], [10.56, 0.696, 23.776], [6.855, 4.614, 19.827], [1.813, 5.831, 20.254], [7.059, 7.414, 25.17], [1.807, 1.013, 25.597], [7.507, 7.017, 20.428], [5.071, 0.455, 20.144], [1.805, 3.455, 25.547], [5.236, 4.615, 21.875], [3.573, 9.483, 19.876], [5.304, 3.457, 25.551], [8.81, 5.344, 19.797], [3.557, 3.413, 23.591], [3.222, 1.413, 20.846], [7.274, 3.199, 21.406], [8.806, 6.267, 25.603], [1.72, 6.656, 18.398], [1.859, 4.348, 21.937], [2.929, 4.006, 19.671], [0.239, 9.497, 19.774], [10.558, 8.67, 23.59], [7.058, 8.668, 23.586], [7.032, 8.754, 21.396], [10.559, 7.417, 25.175], [5.309, 6.265, 25.592], [0.368, 4.439, 19.704], [10.56, 3.42, 23.589], [8.879, 4.763, 21.916], [3.56, 7.412, 25.166], [3.559, 8.664, 23.582], [10.56, 2.163, 25.171], [7.06, 0.696, 23.779], [7.06, 2.161, 25.174], [3.642, 3.242, 21.441], [8.724, 1.966, 22.056], [8.81, 1.013, 25.597], [1.809, 10.078, 24.068], [3.559, 2.162, 25.175], [10.64, 8.522, 21.53], [5.427, 7.463, 21.844], [8.808, 8.709, 25.543], [3.573, 8.305, 21.532], [5.308, 8.706, 25.54], [8.811, 3.455, 25.545], [5.308, 4.824, 24.072], [7.06, 5.943, 23.781], [8.809, 4.83, 24.075], [2.398, 1.774, 18.194], [5.58, 6.872, 18.214], [3.718, 6.611, 20.24], [1.811, 8.707, 25.541], [5.31, 10.078, 24.068], [0.776, 1.898, 20.113], [0.441, 8.053, 18.313], [1.811, 6.266, 25.598], [8.776, 3.259, 19.977], [7.054, 3.416, 23.594], [10.285, 6.982, 20.146], [8.903, 5.827, 17.847], [6.664, 9.854, 19.805], [1.631, 10.109, 16.094], [5.573, 5.092, 15.912], [4.876, 7.327, 17.39], [0.136, 3.454, 16.193], [8.37, 6.249, 15.712], [0.453, 3.375, 17.315], [1.477, 3.143, 19.031], [7.275, -0.114, 17.19], [2.958, 1.88, 13.216], [7.059, 3.38, 16.419], [7.982, 0.71, 17.595], [1.799, 7.252, 21.738], [3.028, 0.516, 15.465], [3.689, 2.002, 17.731], [6.318, 4.241, 16.181], [4.558, 1.204, 18.262], [4.219, 7.787, 16.57], [5.596, 2.201, 20.992], [8.891, 6.579, 16.752], [9.54, 7.741, 16.916], [6.579, 9.564, 16.744]]}, "run_times": ["melt and quench of 2 cells with the learned potential PET-MAD, 64 runs (167 atoms): 2,160 to 5,905 s each on 4 vCPUs (AMD EPYC, Intel Xeon).", "r²SCAN relaxation, 125 runs (167 atoms): 148 to 845 s each on 16 vCPUs (AMD EPYC, Intel Xeon).", "HSE06 single point, 4 runs (167 atoms): 375 to 515 s each on 16 vCPUs (AMD EPYC)."]}